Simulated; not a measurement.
{"formula": "Ta4GeSi", "space_group": "P4/mcc", "property": "optical response and colour of a metal", "method": {"name": "r²SCAN", "program": "dft", "known_error": "In our tests on 21 metals, its reflectance near 633 nm missed the measured one by 4 percentage points in the median, but by 19 to 28 in copper, TiN and AuAl₂, and in an earlier test by 38 in VN."}, "notes": ["The spectrum is that of independent particles, without local fields or spin–orbit coupling. The free electrons' damping isn't calculated, but taken as 0.1 eV. The transitions between bands are smeared by 0.1 eV, and their lifetimes, which would smooth peaks and dips, are left out.", "A reflectance is a flat surface's at normal incidence, and the colour is that of its mirror reflection in daylight. They and ε are means over polarisations. The film is free-standing and has that mean ε, and the sunlight is AM1.5G. The sphere is far smaller than the wavelength, and a value for a range is a mean over photon energy.", "The lowest plasmon is taken as the first energy at which ε₁ rises through zero with an ε₂ under 2, or under 5 if that zero is sharp. The strongest peak of energy loss can lie far higher. Over 8 eV ε₁ often grazes zero, so the plasmon can be many eV wide, and another zero could have counted. Its energy hasn't been tested against measurement."], "values": {"unscreened_plasma_energy_of_free_electrons_eV": 3.26, "least_unscreened_plasma_energy_over_polarisations_eV": 3.0, "polarisation_of_plasmon_and_onset": "along c", "lowest_plasmon_eV": 20.86, "interband_onset_eV": null, "reflectance_percent": {"450 nm": 51, "550 nm": 51, "633 nm": 50, "650 nm": 50}, "permittivity_at_633_nm": {"ε1": 7.0, "ε2": 21}, "interband_ε2": {"0.5 eV": 61, "0.75 eV": 40, "1 eV": 33, "1.25 eV": 24, "1.5 eV": 22, "2 eV": 21, "3 eV": 18, "5 eV": 11}, "colour_CIELAB": {"L*": 77, "a*": -1, "b*": 0, "C*": 1}, "sunlight_absorbed_by_an_opaque_piece_percent": 45, "daylight_through_a_10_nm_film_percent": 20, "width_of_hyperbolic_range_eV": 0.0, "absorption_of_a_small_sphere_in_water_um2_per_um3": {"400 to 700 nm": 11, "700 to 1350 nm": 5.3}, "mean_interband_ε2_from_800_to_2500_nm": 33}, "structure": {"cell": {"a": 6.193, "c": 5.121}, "sites": [["Ta", "8m", 0.1685, 0.3439, 0], ["Ge", "2a", 0, 0, 0.25], ["Si", "2c", 0.5, 0.5, 0.25]], "relaxed_in": "r²SCAN", "starting_structure": "a calculated one from the Alexandria database"}, "ground_state": {"method": "r²SCAN", "program": "dft", "energy_above_hull_meV_per_atom": 36, "magnetic_order": "none"}, "notes_on_the_results": {"notes": ["The free electrons' plasma energy is 3.26 eV (3.0 across c and 3.7 along c). The plasmon is given for light polarised along c, where the crystal conducts best. That polarisation's ε₁ first rises through zero at 1.49 eV, but with an ε₂ of 17 that is too damped to count as a plasmon. The lowest zero that is sharp, or has little loss, is the plasmon at 20.86 eV.", "Up to 8 eV, the mean ε₂ of the transitions between bands has a local peak of 13 at 7.0 eV. For light polarised along c, the ε₂ of the transitions between bands is already over 1 at 0.3 eV, the lowest energy that is looked at, so no onset is given. A clear window, in which it stays under 1 just above the plasmon, is looked for only where the plasmon lies under 5 eV.", "At 633 nm, by axis, ε is 6.9 + 25i across c and 7.3 + 15i along c. Depending on the polarisation, it reflects 54% across c and 43% along c, a contrast of 10 points by the unrounded values.", "The absorption of a small sphere of it in water has no strong, clear peak between 0.5 and 5 eV, but rises to 43 μm² per μm³ by 5 eV. The sphere's plasmon needs ε₁ near −3.5 and a small ε₂.", "From 0.70 eV to 1.48 eV, ε₁ is negative for one polarisation and positive for another, and that is the widest of several such stretches. But to count as hyperbolic it has to be larger in size than ε₂ in both, and no such range is 0.05 eV wide. Within that stretch it comes nearest at 1.24 eV, where ε is 5.7 + 27i across c and −4.2 + 20i along c.", "The remaining notes are on the crystal's structure and ground state.", "Spin–orbit coupling takes the ground state's density of states at the Fermi level from 0.55 to 0.41 per eV per atom."]}, "run_times": {"this_property": ["r²SCAN single point with independent-particle optics (12 atoms, 300 k-points, 150-point k-mesh for the optics, 171 bands, k·p interpolation between the k-points): 91 s on 4 vCPUs (AMD EPYC)."]}}